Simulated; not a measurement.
{"formula": "Bi2NiGaO6", "space_group": "R3", "property": "surface energy and band edges", "of": {"face": "(0 1 -1 2)", "terminations": ["2 O, with 2 Bi at 0.28 Å beneath it as cut", "2 O, with NiGa at 0.16 Å beneath it as cut"]}, "method": {"name": "r²SCAN on a slab, with HSE06 for the band edges that are marked so", "program": "dft"}, "notes": ["The cut breaks 6.5 Bi–O (2.34 to 2.42 Å), 3.2 Ga–O (1.93 Å) and 3.2 Ni–O (2.01 Å) bonds per nm², for the two new faces together.", "The slab's two sides differ, so its energy and stress are their means, and any pair of numbers is in the order of the terminations.", "The slab is bare and stoichiometric. A learned potential (PET-OMat) chose its cut and starting positions, from which r²SCAN relaxed it, with its middle held.", "The values leave out spin–orbit coupling.", "The remaining notes are on the crystal's structure and ground state.", "r²SCAN can choose the wrong magnetic order, or give one to a crystal that really has none."], "caution": "Some of these results are doubtful; see the notes after them.", "structure": {"cell": {"a": 5.503, "c": 13.821}, "sites": [["Bi", "3a", 0, 0, 0], ["Bi", "3a", 0, 0, 0.4949], ["Ni", "3a", 0, 0, 0.2182], ["Ga", "3a", 0, 0, 0.7198], ["O", "9b", 0.0888, 0.7317, 0.2872], ["O", "9b", 0.1003, 0.3481, 0.7852]], "relaxed_in": "r²SCAN", "starting_structure": "a calculated one from the Alexandria database", "slab": {"atoms": 100, "thickness_A": 19.6, "surface_cell": {"a": 5.59, "b": 11.01, "gamma": 90.0}}}, "values": {"mean_surface_energy_J_per_m2": null, "ionisation_energy_eV": null, "electron_affinity_eV": null}, "ground_state": {"method": "r²SCAN", "program": "dft", "energy_above_hull_meV_per_atom": 93, "magnetic_order": "antiferromagnetic", "kind_of_order_is_decided_in_this_method": false}, "notes_on_the_results": {"notes": ["The slab, or the cell that it's set against, may not have kept the crystal's state of spins and orbitals. So its figures are unreliable, and none is given as a value.", "In r²SCAN+U (U = 2.4 eV on Ni) the crystal has a gap of 0.39 eV. Here it's relaxed and cut without the U, which our slabs keep only for closed shells, or for magnets with a clear gap. The slab's d or f electrons may still have settled in other orbitals than the crystal's, which isn't checked directly.", "The remaining notes are on the crystal's structure and ground state.", "The magnetic order is undecided, since the states that were compared may fill their orbitals differently.", "In its magnetic order, a distortion shifts atoms by up to 0.01 Å, which is averaged out in the structure that is given.", "Without a U, the gap in r²SCAN of a compound with moments on an open d shell can be several times too narrow."], "on_the_method": {"known_error": "None applies, since it gives no value."}}, "run_times": {"this_property": ["The learned potential PET-OMat, first guess at the structure, which DFT may not use (20 atoms): 11 s on 4 vCPUs (AMD EPYC).", "The learned potential PET-OMat, screening and relaxations of candidate slabs, 4 runs: from 86 s (at most 96 atoms, 1 face) to 5.8 min (at most 200 atoms, 3 faces) on 16 vCPUs (AMD EPYC), summing to 15 min.", "r²SCAN single point, 29 runs (spin-polarised): from 40 s (20 atoms, 162 k-points) to 28 min (120 atoms, 18 k-points, cell with vacuum) on 16 vCPUs, summing to 4.1 h.", "r²SCAN single point, 2 runs (120 atoms, 60 k-points, spin-polarised, cell with vacuum): 8.4 to 21 min each on 32 vCPUs.", "r²SCAN relaxation in a fixed cell, 14 runs (spin-polarised, cell with vacuum): from 3.0 min (40 atoms, 16 k-points, 13 steps) to 61 min (60 atoms, 49 k-points, 26 steps) on 16 vCPUs, summing to 3.5 h.", "r²SCAN relaxation in a fixed cell (120 atoms, 28 k-points, spin-polarised, cell with vacuum, 15 steps): 26 min on 32 vCPUs (Intel Xeon).", "r²SCAN single point with band energies, 3 runs (spin-polarised): from 13 s (20 atoms, 32 k-points, bands at 1 k-point) to 18 min (100 atoms, 60 k-points, bands at 22 k-points, cell with vacuum) on 16 vCPUs (Intel Xeon), summing to 19 min.", "HSE06 single point with band energies, 2 runs (20 atoms, 32 k-points, bands at 3 k-points, spin-polarised): 2.5 to 3.9 min each on 16 vCPUs (Intel Xeon).", "PBEsol+U single point, 2 runs (20 atoms, 12 k-points, spin-polarised): 13 to 17 s each on 4 vCPUs (Intel Xeon).", "PBEsol+U search for the lowest filling of the orbitals (20 atoms, 12 k-points, spin-polarised, light settings): 21 s on 4 vCPUs (Intel Xeon).", "HSE06 single point, 3 runs (60 atoms, spin-polarised, cell with vacuum): from 12 min (8 k-points) to 30 min (12 k-points) on 16 vCPUs (Intel Xeon), summing to 69 min.", "Together these used 179 vCPU-hours.", "These runs were for 5 cuts of its faces together."]}}